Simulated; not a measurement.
{"formula": "Ba3Nb2O2(PO4)4", "space_group": "P-1", "property": "point defect", "of": {"defect": "K on Ba's site", "site": ["Ba", "2i", 0.5056, 0.7706, 0.4067]}, "method": {"name": "DD-RSH-CAM supercell at one k-point, with the atoms held where r²SCAN left them after a search in PBEsol, and corrected for its size", "program": "VASP 6.6.1, with our DFT code for the band gap and the permittivities, and pydefect 0.10.1 for the correction", "known_error": "Four deep acceptors' levels were 0.4 to 1.2 eV deeper than measured."}, "notes": ["Charges from +1 to −1 were calculated, in a supercell of 81 atoms whose images lie 11.1 Å apart. There, at one mean-value k-point, away from Γ, VASP relaxed nine defect structures with PBEsol, and then, with r²SCAN, the best at each charge that the defect held. A relaxation stops, often at its first step in the second functional, once it is predicted to gain under 4 meV more in the first or 8 meV in the second, and that gain is counted. One that runs out of steps may have up to 50 meV left. The size correction (after Kumagai and Oba) uses a static permittivity of 8.2 to 12.4 by axis. Of two sites it is on the one that is lowest at a charge of −1, by 0.02 eV in PBEsol. Its other charges were started only there, and on another site its levels may differ.", "VASP then ran DD-RSH-CAM on three of the defect's structures and on the perfect cell, with the atoms held. Those are the states that were stable in r²SCAN or might become so, and the hybrid hasn't tested any other charge. The valence-band top is the perfect cell's highest level, moved by r²SCAN's step from its k-point to the true top, and the gap of 7.2 eV is DD-RSH-CAM's by our DFT code. DD-RSH-CAM's share of exact exchange falls from 100% at short range to 33% at long range, which is the inverse of the crystal's electronic permittivity, and is half way between at 0.4 Å. Where a band edge is made of d levels whose shell isn't full, DD-RSH-CAM's gap can be far too wide: by 1 to 3 eV in the monoxides from MnO to NiO (Liu et al., 2020, J. Phys.: Condens. Matter 32, 015502). In our tests it is 0.7 eV too wide in TiO₂, whose shell is empty, and in LiCoO₂, whose cobalt has no moment, it is 6.5 eV where HSE06 gives 4.2.", "Only the nearest neighbours are listed, so longer bonds may be left out.", "The remaining notes are on the crystal's structure and ground state.", "In a wide-gap oxide of Ti, V, Nb, Ta, Mo or W, the gap in r²SCAN is typically 0 to 15% below the measured edge of absorption, by our tests."], "caution": "Some of these results are doubtful; see the notes after them.", "values": {"host_band_gap_eV": 7.21, "stable_charges": [0, -1], "further_charges_may_be_stable": true, "transition_levels": [{"charges": "0/-1", "above_valence_band_eV": 2.3, "below_conduction_band_eV": 4.91}]}, "structure": {"cell": {"a": 4.943, "b": 8.986, "c": 9.564, "alpha": 87.42, "beta": 79.97, "gamma": 78.92}, "sites": [["Ba", "1a", 0, 0, 0], ["Ba", "2i", 0.5056, 0.7706, 0.4067], ["Nb", "2i", 0.2339, 0.6162, 0.7714], ["P", "2i", 0.2034, 0.6306, 0.1396], ["P", "2i", 0.3188, 0.1232, 0.2793], ["O", "2i", 0.034, 0.7525, 0.2406], ["O", "2i", 0.0462, 0.1871, 0.2169], ["O", "2i", 0.0652, 0.4902, 0.1396], ["O", "2i", 0.249, 0.0676, 0.4304], ["O", "2i", 0.232, 0.5691, 0.5956], ["O", "2i", 0.2558, 0.6919, 0.9878], ["O", "2i", 0.4677, 0.2608, 0.2865], ["O", "2i", 0.4881, 0.5718, 0.1913], ["O", "2i", 0.4935, 0.0011, 0.1797]], "relaxed_in": "r²SCAN", "starting_structure": "a measured one from the Crystallography Open Database"}, "ground_state": {"method": "r²SCAN", "program": "our DFT code", "energy_above_hull_meV_per_atom": 0, "magnetic_order": "none"}, "notes_on_the_results": {"notes": ["As the Fermi level rises through the gap, the defect's charge goes from 0 to −1. (0/−1) lies 2.30 eV above the valence-band top and 4.91 eV below the conduction-band bottom. No positive state was found to be stable in the gap (but no starting structure put a second hole into the first one's distortion).", "Counting from the valence-band top, the study from r²SCAN's energies, in HSE06's gap of 4.9 eV, has (0/−1) at 1.58 eV. That puts (0/−1) 3.32 eV below HSE06's conduction-band bottom. That study's energy at a charge of 0 isn't plain r²SCAN's, whose self-interaction tends to spread a carrier. The trapped hole's energy is taken from its orbital, as calculated in the same structure without that carrier.", "At a charge of −1, it has 8 O at 2.73 to 3.20 Å, where Ba had 9 O at 2.73 to 3.08 Å (of which 1 O is now 3.44 Å away). At a charge of 0, with one unpaired electron and 93% of the atoms' spin on two O, it has 8 O at 2.74 to 3.23 Å, where Ba had 9 O at 2.73 to 3.08 Å (of which 1 O is now 3.59 Å away), and lies 0.4 Å off the site.", "At a charge of 0, DD-RSH-CAM leaves a force of 2.1 eV/Å, net of any in the perfect cell, on an atom, so that state might gain up to some tenths of an eV by relaxing. With self-interaction taken out, the study in r²SCAN traps a hole 1.58 eV from the valence-band top, at a charge of 0. Methods can differ by half an eV or more on such a carrier, even on one structure."]}, "run_times": {"this_property": ["Our DFT code, r²SCAN DFPT permittivity and Born charges with their ground state (27 atoms, 24 k-points, further k-points of its own for the field's response): 26 s on 16 vCPUs (AMD EPYC).", "Our DFT code, RPA@r²SCAN dielectric matrix at one q-point with its ground state (27 atoms, 2 k-points, 1,712 empty bands, 150 eV screening cutoff): 58 s on 16 vCPUs (AMD EPYC).", "Our DFT code, DD-RSH-CAM single point (27 atoms, 16 k-points): 2.5 min on 16 vCPUs (AMD EPYC).", "Our DFT code, DD-RSH-CAM's screened stand-in single point with band energies (27 atoms, 16 k-points, bands at 1 k-point): 3.4 min on 16 vCPUs (AMD EPYC).", "Our DFT code, r²SCAN single point (27 atoms, 24 k-points): 17 s on 4 vCPUs (AMD EPYC).", "Our DFT code, HSE06 single point with band energies (27 atoms, 16 k-points, bands at 1 k-point): 2.6 min on 16 vCPUs (AMD EPYC).", "Our DFT code, r²SCAN single point with band energies (27 atoms, 54 k-points, bands at 4 k-points): 11 s on 16 vCPUs (AMD EPYC).", "Our DFT code, r²SCAN DFPT Γ-point phonons, permittivity and Born charges with their ground state (27 atoms, 24 k-points, further k-points of its own for the field's response): 68 s on 16 vCPUs (AMD EPYC).", "pydefect, finite-size charge corrections, 20 runs: 2 to 4 s each on 4 vCPUs (AMD EPYC), summing to 54 s.", "Its runs, timed or not, include those on the perfect crystal, and the semilocal search for the defect's structures."]}}